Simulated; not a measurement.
{"formula": "Nb6MoRu", "space_group": "Pm-3", "property": "electric field gradients and quadrupole couplings", "method": {"name": "r²SCAN", "program": "dft", "known_error": "In our tests on 74 crystals, 83 quadrupole couplings of various elements lay typically 10% from the measured ones, and within 25% four times in five, though small ones can be far off."}, "notes": ["The gradients are for atoms at rest. Vzz is the tensor's principal value of largest size. A coupling is the size of eQVzz/h, for the isotope's tabulated quadrupole moment Q (Stone, IAEA, INDC(NDS)-0833, 2021)."], "caution": "The crystal's structure or ground state is in some doubt; see the notes after the results.", "values": {"sites": {"Nb": {"Vzz_1e21_V_per_m2": 12.8, "asymmetry": 0.08, "Vzz_axis": "along ⟨100⟩ (towards a neighbouring Nb)", "isotope": "93Nb", "quadrupole_coupling_size_MHz": 99.0, "highest_NQR_line_MHz": 16.5}, "Mo": {"Vzz_1e21_V_per_m2": 0.0}, "Ru": {"Vzz_1e21_V_per_m2": 0.0}}}, "structure": {"cell": {"a": 5.175}, "sites": [["Nb", "6f", 0.2515, 0, 0.5], ["Mo", "1a", 0, 0, 0], ["Ru", "1b", 0.5, 0.5, 0.5]], "relaxed_in": "r²SCAN", "starting_structure": "a calculated one from the Alexandria database"}, "ground_state": {"method": "r²SCAN", "program": "dft", "energy_above_hull_meV_per_atom": 76, "magnetic_order": "none"}, "notes_on_the_results": {"notes": ["Among the atoms of Nb, Vzz lies along 3 different directions.", "By Löwdin's projections, Nb's d orbitals hold 4.29 electrons, and dxy + dx²−y² − (dxz + dyz)/2 − dz² is −0.27, with z along the axis of Vzz. These counts move charge from anions to cations, so they compare only between sites with like neighbours, and to about 0.03 electron. A positive imbalance makes Vzz more positive, but uneven p orbitals, which aren't counted, often outweigh it.", "The remaining notes are on the crystal's structure and ground state.", "The crystal lies 76 meV per atom above another structure of this formula, one from Alexandria in space group I4/mmm."]}, "run_times": {"this_property": ["r²SCAN single point with electric field gradients (8 atoms, 2,662 k-points): 7 s on 16 vCPUs (Intel Xeon).", "r²SCAN single point with electric field gradients (8 atoms, 1,372 k-points): 11 s on 4 vCPUs (Intel Xeon).", "r²SCAN single point (8 atoms, 686 k-points): 9 s on 4 vCPUs (Intel Xeon).", "Together these used 3.2 vCPU-minutes."]}}